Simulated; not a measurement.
{"fragment": "BC", "formula": "BC", "face": "Rh(111)", "about": "Part of a survey of atoms and small clusters of C, B, Si and P, some with N or O, which a precursor or co-reactant might leave in the thermal atomic layer deposition of Rh on itself. The slab was cut from the crystal at rev-vdW-DF2's lattice (a = 3.811 Å), and is 6.6 Å thick, with its lowest 50% of atoms held. In rev-vdW-DF2's tests of this slab with Cl, CO and an adatom, a finer k-mesh than the energies' moved an energy of adsorption by up to 0.01 eV (0.6%), a wider cell (where the site was the same) by 0.04 eV (2.1%), and more held layers by 0.06 eV (3.0%), where the percentages are of those energies' mean size. The clean slab has no moment in rev-vdW-DF2, but r²SCAN+rVV10 has a magnetic state that is 3 meV an atom lower, which isn't used.", "method": "Plane-wave PAW DFT. rev-vdW-DF2 made the structures and vibrations, from starts that learned potentials proposed, and r²SCAN+rVV10, optB88-vdW and RPBE are single points on those structures. optB88-vdW is close kin to rev-vdW-DF2, so their agreement shows little, and RPBE has no dispersion, so it binds large fragments too weakly. A star marks what is adsorbed. Each fragment is alone in its cell on a clean face, where a film that grows is crowded and rough. Energies are electronic, with no zero-point energy unless they say so. The slab is Rh64, with its lowest 32 atoms held, in a cell of 1.01 nm² by 20 Å, with a dipole correction. Its k-mesh is 2×2 shifted for structures and 3×3 shifted for energies, which are extrapolated from a Gaussian smearing of 0.2 eV. Each energy had a search for lower electronic states. rev-vdW-DF2's also tested for a magnet, and the other methods have spin only where it found one. Free molecules and solids were relaxed in rev-vdW-DF2 too, in cells and meshes of their own, and each method has one cutoff for them and the slab. Atoms count as bonded within 1.22 times the sum of their covalent radii plus 0.1 Å, and hollows of different stacking aren't told apart. Wavenumbers are with the slab held still, so by the reduced mass the stretch of a bond to one of its atoms is too low, by up to about half where that atom is much the lighter.", "search": "The learned potential PET-MAD relaxed 40 starts, which were made by docking it at random sites. It then tried 16 changes to the lowest. Another learned potential relaxed 48 more starts. DFT relaxed 2 of the proposed structures.", "known_errors": ["Against 9 binding energies of H, O and small molecules on Ru, Rh and Ir, derived from measurements, the mean absolute error was 0.33 eV (29% of the mean size) in rev-vdW-DF2, 0.49 (43%) in r²SCAN+rVV10, 0.33 (29%) in optB88-vdW and 0.29 (25%) in RPBE. In rev-vdW-DF2, all of them were too strong. RPBE's error is mostly that of NH₃ and two alkanes, which it binds too weakly or not at all. In rev-vdW-DF2, 7 differences between them of over 0.2 eV (0.61 on average) were 25% off, and 100% had the right sign. So rev-vdW-DF2 missed our pass mark (0.2 eV and 25%, with differences under 50% off and 85% right in sign). Trends between faces are barely tested. No measured case had a halogen, a precursor or a large ligand, or was on Mo or a compound.", "No measured case had B, Si, P, a bare cluster or a C–C scission, and the error in an energy of formation grows with each atom.", "A random 75 early fragments were searched again, about three times as hard and from another seed. In rev-vdW-DF2 that found a state over 0.1 eV lower (3% of a mean formation energy) in 6 of them, by at most 0.8 eV. The larger ones among them had had about 50 to 65 starts on PET-MAD, where later ones have 112."], "formation_energy_eV": {"reaction": "BH3(g) + CH4(g) → BC* + 3.5 H2(g)", "rev-vdW-DF2": 0.39, "r²SCAN+rVV10": 0.38, "optB88-vdW": 0.61, "RPBE": 1.01, "range": "0.63 eV, 105% of their mean size (0.23 eV without RPBE)", "signs": "agree"}, "in_rev-vdW-DF2": {"bonded": "B to 3 Rh; C to 3 Rh", "bonds_to_the_slab_Å": {"B1–Rh(s)": [2.0, 2.1, 2.1], "C2–Rh(s)": [1.93, 2.04, 2.05]}, "own_bonds_Å": {"B1–C2": 1.53}, "bader_charge_e": -0.24, "bader_charges_e": {"B1": 0.77, "C2": -1.01}, "work_function_eV": {"clean": 5.43, "with_it": 5.51}, "d_band_centre_of_the_bonded_atoms_when_clean_eV": -1.77, "largest_move_of_a_slab_atom_Å": 0.18, "wavenumbers_cm-1": "337 378 395 470 554 996", "structure_Å": "B1 0.00 0.00 1.33; C2 -0.02 -1.53 1.28; Rh(s) -1.47 -0.79 0.06; Rh(s) 1.46 -0.80 0.06; Rh(s) -0.01 1.60 0.12; Rh(s) 0.00 -3.11 0.18"}, "run_times": ["a search for a fragment's poses with the learned potential PET-MAD (66 atoms): 93 s on 16 vCPUs (AMD EPYC).", "relaxations with a learned potential, and not DFT (66 atoms): 5 s on one shared H100.", "rev-vdW-DF2 relaxation of a slab, 3 runs (64 to 66 atoms): 27 to 57 s each on 16 vCPUs (AMD EPYC, Intel Xeon).", "rev-vdW-DF2 single point on a slab, with a search for lower electronic states, 3 runs (64 to 66 atoms): 15 to 690 s each on 16 vCPUs (AMD EPYC, Intel Xeon).", "r²SCAN+rVV10 single point on a slab, with a search for lower electronic states, 2 runs (64 to 66 atoms): 103 to 257 s each on 16 vCPUs (AMD EPYC, Intel Xeon).", "optB88-vdW single point on a slab, with a search for lower electronic states, 2 runs (64 to 66 atoms): 34 to 37 s each on 16 vCPUs (AMD EPYC).", "RPBE single point on a slab, with a search for lower electronic states, 2 runs (64 to 66 atoms): 28 to 66 s each on 16 vCPUs (AMD EPYC, Intel Xeon).", "rev-vdW-DF2 force constants of an adsorbate by finite differences in the DFT code (66 atoms): 187 s on 16 vCPUs (Intel Xeon)."]}